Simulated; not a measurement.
{"formula": "Rb2MnSnO4", "space_group": "I-4", "property": "band gap", "method": {"name": "HSE06, without phonons or spin–orbit coupling, but for the values that name the coupling", "program": "dft", "known_error": "In our tests on eight chalcogenides of divalent manganese, HSE06 missed the measured gap by 0.3 eV on average, and was about 1 eV too narrow in the one oxide."}, "notes": ["Whether the gap is direct is judged in the zone of the magnetic cell, which is twice as large as the crystal's primitive cell and folds its bands.", "That is with the moments along c, and is only an estimate, since a magnet's band edges may be other states in the two methods.", "The remaining notes are on the crystal's structure and ground state.", "r²SCAN+U can choose the wrong magnetic order, or give one to a crystal that really has none."], "caution": "The crystal's structure or ground state is in some doubt; see the notes after the results.", "structure": {"cell": {"a": 6.108, "c": 7.983}, "sites": [["Rb", "2a", 0, 0, 0], ["Rb", "2c", 0, 0.5, 0.25], ["Mn", "2b", 0, 0, 0.5], ["Sn", "2d", 0, 0.5, 0.75], ["O", "8g", 0.1352, 0.2627, 0.6202]], "relaxed_in": "r²SCAN+U (U = 1.7 eV on Mn)", "starting_structure": "a calculated one from the Alexandria database"}, "values": {"band_gap_eV": 2.29, "gap_type": "direct", "least_direct_gap_eV": 2.29, "band_gap_with_spin_orbit_eV": 2.29, "sizes_of_the_largest_moments_within_atomic_spheres_μB": {"Mn": 4.05}}, "ground_state": {"method": "r²SCAN+U", "program": "dft", "energy_above_hull_meV_per_atom": 30, "band_gap_eV": 1.44, "band_gap_with_spin_orbit_eV": 1.44, "magnetic_order": "antiferromagnetic", "kind_of_order_is_decided_in_this_method": false}, "notes_on_the_results": {"notes": ["Spin–orbit coupling doesn't change the gap in r²SCAN+U on this structure, and so is taken not to change HSE06's.", "The remaining notes are on the crystal's structure and ground state.", "The magnetic order is undecided, since the lowest states are too close to rank with confidence.", "The gap depends on the order: in r²SCAN+U and on the same k-points, another state, with a net moment of 5.0 μB per formula unit, has a gap that is 0.31 eV narrower."]}, "run_times": {"this_property": ["HSE06 single point with band energies (16 atoms, 30 k-points, bands at 4 k-points, spin-polarised): 56 s on 16 vCPUs (Intel Xeon)."]}}